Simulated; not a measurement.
{"pair": "Y–Pd", "atomic_numbers": [39, 46], "series": ["Short-range repulsion between Y and another atom", "Short-range repulsion between Pd and another atom"], "about": "The energy of two neutral atoms as they're pushed together, over that of the separate atoms in the same method. It sets how an ion scatters and slows in plasma etching, sputtering and implantation. Each value is that of the lowest electronic state found with the nuclei at rest. A real collision can be too fast to stay in that state, and can eject electrons, and in a solid the neighbours change the last few eV.", "method": "All-electron calculations in PySCF, spin-unrestricted, with scalar relativity (spin-free X2C), Gaussian nuclei, density fitting and no spin–orbit coupling. The basis is Dyall's uncontracted all-electron triple-zeta one, to which we added even-tempered diffuse functions, and d and f functions in its gaps. It has no counterpoise correction. Of the functionals, r²SCAN is the main one, and only ωB97M-V has a term for dispersion.", "search": "At each distance r²SCAN searched the spins and the numbers of filled σ, π, δ and φ orbitals, in the like double-zeta basis, with real orbitals and the symmetry C2v. It moved one electron at a time, tried the neighbouring distances' configurations and orbitals, and tried opposite spins on the two atoms. The other methods ranked up to twelve of its configurations within 2 eV of its lowest, in that basis. Its own lowest few and each of theirs were then run in the triple-zeta basis, where each method gives its lowest. They all start from r²SCAN's orbitals, so they can miss a state that it puts higher or lacks, as where Hartree–Fock would part the two spins further, or slide into another of the same symmetry. No solution's stability was tested, so one may be a saddle point, and too high. For each free atom, up to eight within 2 eV were run in every method. A d-block atom was also run from every high-spin filling of its s and d orbitals, and of their hybrids. Under about 100 eV, Hartree–Fock then made a like search of its own for the pair, and gives the lower of its two results. MP2 and CCSD(T) weren't run on that search's states.", "correlated_methods": "CCSD(T) is unrestricted MP2 in the triple-zeta basis, plus the difference between CCSD(T) and MP2 in the double-zeta one, without its highest empty orbitals. For the pair it's the lowest over the configurations that are lowest in r²SCAN, ωB97M-V or MP2. A run with an amplitude over 0.6 has broken down, and isn't counted, for the pair or for an atom. CCSD(T) also needs the same Hartree–Fock determinant in both bases. So under 100 eV it isn't given where a jump in the difference between their MP2 correlation energies suggests otherwise, as at about 0.2% of points. MP2 and CCSD(T) correlate the outer 29 of the 85 electrons, and are given only at distances where a gap still lies between those and the rest. In MP2 tests of four heavy pairs that freeze shallow shells, that raised the repulsion by up to 4% at 20 to 110 eV, and by up to 16% at a few eV.", "formulas": "ZBL, Kr–C and Molière aren't calculations of this pair. They're the general screened Coulomb formulas that simulators of sputtering and implantation use, with the last two on Firsov's screening length, as in SDTrimSP's manual (Mutzke et al., report IPP 2019-02).", "numerical_checks": "A sample of 89 pairs was searched again, about twice as widely. Atoms with open d shells are the hardest to search, and there is one such atom in 39 of those pairs, and two in 14. Of the sample's 1845 distances, the second search was over 0.05 eV lower at 5 (at worst by 0.08 eV, for Mg–La at 2.2 Å, or 4% of its energy of 2.11 eV), and the first at 4 (at worst by 0.12 eV, for Br–Zr at 2 Å, or 7.1% of its energy of -1.67 eV). At 24 test geometries of 12 pairs, a much finer grid, exact integrals on the same density, and dropping fewer nearly dependent functions each moved r²SCAN's repulsion by at most 0.004 eV, and at most 0.7%.", "lab_check": "This sort of pair hasn't been checked against measurements, which we have only for pairs of noble gases. Pairs of noble gases missed our check against 26 curves of 14 pairs, which were fitted to the scattering of fast beams between 1954 and 1974, and mostly come from one review (Leonas, Sov. Phys. Usp. 15, 266 (1973)). At the middles of those curves, from 0.4 to 78 eV, r²SCAN's closest approach is off by a mean 5.4% (the mark was 5%, the signed mean is +3.7% and the worst 13%), CCSD(T)'s by 5.4% and the ZBL formula's by 9.7%. In its changes between pairs, of a mean 0.61 Å, r²SCAN is off by 21% (the mark was a third), with the right sign in 219 of the 222 over 0.1 Å.", "free_atoms_in_r²SCAN": {"Y": {"spin": 1, "highest_filled_level_eV": -3.2}, "Pd": {"spin": 0, "highest_filled_level_eV": -4.03, "spin_in_other_methods": {"Hartree–Fock": 2}}}, "energies_eV": [{"distance_Å": 0.3, "r²SCAN": 10662.9, "LDA": 10637.1, "PBE0": 10656.7, "ωB97M-V": 10663.6, "Hartree–Fock": 10674.4, "MP2": 10674.2, "CCSD(T)": 10674.5, "ZBL": 10952.4, "Kr–C": 10436.8, "Molière": 11077.1}, {"distance_Å": 0.35, "r²SCAN": 7268.5, "LDA": 7246.4, "PBE0": 7263.6, "ωB97M-V": 7269.3, "Hartree–Fock": 7281.0, "ZBL": 7335.8, "Kr–C": 6983.1, "Molière": 7753.1}, {"distance_Å": 0.4, "r²SCAN": 5134.7, "LDA": 5117.5, "PBE0": 5131.8, "ωB97M-V": 5136.1, "Hartree–Fock": 5147.2, "ZBL": 5085.6, "Kr–C": 4824.4, "Molière": 5596.2}, {"distance_Å": 0.45, "r²SCAN": 3607.2, "LDA": 3593.2, "PBE0": 3604.8, "ωB97M-V": 3608.2, "Hartree–Fock": 3615.2, "MP2": 3611.5, "CCSD(T)": 3612.0, "ZBL": 3624.0, "Kr–C": 3420.3, "Molière": 4128.9}, {"distance_Å": 0.5, "r²SCAN": 2608.5, "LDA": 2597.1, "PBE0": 2606.6, "ωB97M-V": 2609.3, "Hartree–Fock": 2615.0, "MP2": 2610.6, "CCSD(T)": 2611.5, "ZBL": 2641.1, "Kr–C": 2477.4, "Molière": 3095.7}, {"distance_Å": 0.6, "r²SCAN": 1477.3, "LDA": 1469.4, "PBE0": 1476.4, "ωB97M-V": 1478.8, "Hartree–Fock": 1483.0, "MP2": 1479.9, "CCSD(T)": 1480.5, "ZBL": 1478.0, "Kr–C": 1368.5, "Molière": 1800.7}, {"distance_Å": 0.7, "r²SCAN": 884.7, "LDA": 878.7, "PBE0": 884.2, "ωB97M-V": 886.3, "Hartree–Fock": 889.9, "MP2": 887.3, "CCSD(T)": 887.9, "ZBL": 871.7, "Kr–C": 796.9, "Molière": 1080.9}, {"distance_Å": 0.8, "r²SCAN": 530.7, "LDA": 525.7, "PBE0": 530.2, "ωB97M-V": 531.9, "Hartree–Fock": 535.2, "MP2": 532.4, "CCSD(T)": 532.9, "ZBL": 534.6, "Kr–C": 482.5, "Molière": 663.0}, {"distance_Å": 0.9, "r²SCAN": 315.4, "LDA": 311.7, "PBE0": 315.2, "ωB97M-V": 316.6, "Hartree–Fock": 318.9, "MP2": 316.3, "CCSD(T)": 316.9, "ZBL": 338.0, "Kr–C": 300.6, "Molière": 413.4}, {"distance_Å": 1.0, "r²SCAN": 189.7, "LDA": 187.0, "PBE0": 189.7, "ωB97M-V": 190.9, "Hartree–Fock": 192.8, "MP2": 190.2, "CCSD(T)": 190.9, "ZBL": 219.2, "Kr–C": 191.3, "Molière": 261.0}, {"distance_Å": 1.1, "r²SCAN": 115.9, "LDA": 113.7, "PBE0": 116.0, "ωB97M-V": 117.1, "Hartree–Fock": 118.8, "MP2": 116.1, "CCSD(T)": 116.8, "ZBL": 145.3, "Kr–C": 123.7, "Molière": 166.4}, {"distance_Å": 1.2, "r²SCAN": 71.26, "LDA": 69.34, "PBE0": 71.5, "ωB97M-V": 72.49, "Hartree–Fock": 74.22, "MP2": 71.12, "CCSD(T)": 72.03, "ZBL": 98.25, "Kr–C": 81.0, "Molière": 107.0}, {"distance_Å": 1.3, "r²SCAN": 43.53, "LDA": 41.79, "PBE0": 43.85, "ωB97M-V": 44.79, "Hartree–Fock": 46.56, "MP2": 43.19, "CCSD(T)": 44.21, "ZBL": 67.62, "Kr–C": 53.55, "Molière": 69.3}, {"distance_Å": 1.4, "r²SCAN": 25.97, "LDA": 24.25, "PBE0": 26.31, "ωB97M-V": 27.16, "Hartree–Fock": 29.1, "MP2": 25.46, "CCSD(T)": 26.48, "ZBL": 47.3, "Kr–C": 35.68, "Molière": 45.14}, {"distance_Å": 1.5, "r²SCAN": 14.69, "LDA": 13.08, "PBE0": 15.11, "ωB97M-V": 15.93, "Hartree–Fock": 17.81, "MP2": 14.13, "CCSD(T)": 15.17, "ZBL": 33.58, "Kr–C": 23.92, "Molière": 29.55}, {"distance_Å": 1.6, "r²SCAN": 7.518, "LDA": 6.012, "PBE0": 8.009, "ωB97M-V": 8.805, "Hartree–Fock": 10.85, "MP2": 7.007, "CCSD(T)": 7.973, "ZBL": 24.16, "Kr–C": 16.12, "Molière": 19.44}, {"distance_Å": 1.8, "r²SCAN": 0.172, "LDA": -1.164, "PBE0": 0.76, "ωB97M-V": 1.516, "Hartree–Fock": 3.506, "MP2": -0.166, "CCSD(T)": 0.581, "ZBL": 12.96, "Kr–C": 7.418, "Molière": 8.502}, {"distance_Å": 2.0, "r²SCAN": -2.581, "LDA": -3.782, "PBE0": -1.956, "ωB97M-V": -1.233, "Hartree–Fock": 0.645, "MP2": -2.794, "CCSD(T)": -2.233, "ZBL": 7.233, "Kr–C": 3.458, "Molière": 3.766}, {"distance_Å": 2.2, "r²SCAN": -3.407, "LDA": -4.504, "PBE0": -2.793, "ωB97M-V": -2.128, "Hartree–Fock": -0.363, "MP2": -3.506, "CCSD(T)": -3.12, "ZBL": 4.162, "Kr–C": 1.629, "Molière": 1.685}], "closest_approach": {"about": "The turning point of a head-on collision with that energy in the centre-of-mass frame, by interpolating each method's energies.", "values": [{"energy_eV": 1, "distance_Å": {"r²SCAN": 1.764, "LDA": 1.716, "PBE0": 1.789, "ωB97M-V": 1.826, "Hartree–Fock": 1.961, "MP2": 1.75, "CCSD(T)": 1.781, "ZBL": 2.755, "Kr–C": 2.331, "Molière": 2.331}, "formulas'_errors_in_%_of_r²SCAN's_distance": {"ZBL": 56.1, "Kr–C": 32.1, "Molière": 32.1}, "of_the_methods_but_Hartree–Fock": {"spread_in_%_of_r²SCAN's_distance": 6.2, "against_ZBL": "all stop the atoms closer together"}}, {"energy_eV": 3, "distance_Å": {"r²SCAN": 1.699, "LDA": 1.662, "PBE0": 1.715, "ωB97M-V": 1.74, "Hartree–Fock": 1.824, "MP2": 1.687, "CCSD(T)": 1.711, "ZBL": 2.323, "Kr–C": 2.038, "Molière": 2.056}, "formulas'_errors_in_%_of_r²SCAN's_distance": {"ZBL": 36.7, "Kr–C": 19.9, "Molière": 21.0}, "of_the_methods_but_Hartree–Fock": {"spread_in_%_of_r²SCAN's_distance": 4.6, "against_ZBL": "all stop the atoms closer together"}}, {"energy_eV": 10, "distance_Å": {"r²SCAN": 1.56, "LDA": 1.538, "PBE0": 1.567, "ωB97M-V": 1.58, "Hartree–Fock": 1.616, "MP2": 1.552, "CCSD(T)": 1.567, "ZBL": 1.887, "Kr–C": 1.723, "Molière": 1.76}, "formulas'_errors_in_%_of_r²SCAN's_distance": {"ZBL": 21.0, "Kr–C": 10.4, "Molière": 12.9}, "of_the_methods_but_Hartree–Fock": {"spread_in_%_of_r²SCAN's_distance": 2.7, "against_ZBL": "all stop the atoms closer together"}}, {"energy_eV": 30, "distance_Å": {"r²SCAN": 1.373, "LDA": 1.362, "PBE0": 1.375, "ωB97M-V": 1.381, "Hartree–Fock": 1.394, "MP2": 1.37, "CCSD(T)": 1.376, "ZBL": 1.534, "Kr–C": 1.443, "Molière": 1.496}, "formulas'_errors_in_%_of_r²SCAN's_distance": {"ZBL": 11.7, "Kr–C": 5.1, "Molière": 9.0}, "of_the_methods_but_Hartree–Fock": {"spread_in_%_of_r²SCAN's_distance": 1.3, "against_ZBL": "all stop the atoms closer together"}}, {"energy_eV": 100, "distance_Å": {"r²SCAN": 1.13, "LDA": 1.126, "PBE0": 1.131, "ωB97M-V": 1.133, "Hartree–Fock": 1.136, "MP2": 1.131, "CCSD(T)": 1.132, "ZBL": 1.195, "Kr–C": 1.15, "Molière": 1.216}, "formulas'_errors_in_%_of_r²SCAN's_distance": {"ZBL": 5.8, "Kr–C": 1.7, "Molière": 7.5}, "of_the_methods_but_Hartree–Fock": {"spread_in_%_of_r²SCAN's_distance": 0.6, "against_ZBL": "all stop the atoms closer together"}}, {"energy_eV": 300, "distance_Å": {"r²SCAN": 0.91, "LDA": 0.907, "PBE0": 0.91, "ωB97M-V": 0.911, "Hartree–Fock": 0.912, "MP2": 0.91, "CCSD(T)": 0.911, "ZBL": 0.927, "Kr–C": 0.9, "Molière": 0.969}, "formulas'_errors_in_%_of_r²SCAN's_distance": {"ZBL": 1.9, "Kr–C": -1.0, "Molière": 6.6}, "of_the_methods_but_Hartree–Fock": {"spread_in_%_of_r²SCAN's_distance": 0.4, "against_ZBL": "all stop the atoms closer together"}}, {"energy_eV": 1000, "distance_Å": {"r²SCAN": 0.676, "LDA": 0.675, "PBE0": 0.676, "ωB97M-V": 0.676, "Hartree–Fock": 0.677, "MP2": 0.676, "CCSD(T)": 0.676, "ZBL": 0.673, "Kr–C": 0.657, "Molière": 0.716}, "formulas'_errors_in_%_of_r²SCAN's_distance": {"ZBL": -0.4, "Kr–C": -2.8, "Molière": 5.9}, "of_the_methods_but_Hartree–Fock": {"spread_in_%_of_r²SCAN's_distance": 0.3, "against_ZBL": "all stop the atoms farther apart"}}, {"energy_eV": 3000, "distance_Å": {"r²SCAN": 0.4779, "LDA": 0.4772, "PBE0": 0.4778, "ωB97M-V": 0.4779, "Hartree–Fock": 0.4783, "MP2": 0.4783, "CCSD(T)": 0.4783, "ZBL": 0.4795, "Kr–C": 0.47, "Molière": 0.506}, "formulas'_errors_in_%_of_r²SCAN's_distance": {"ZBL": 0.3, "Kr–C": -1.7, "Molière": 5.8}, "of_the_methods_but_Hartree–Fock": {"spread_in_%_of_r²SCAN's_distance": 0.2, "against_ZBL": "all stop the atoms closer together"}}]}, "momentum_transfer_cross_section": {"about": "The classical scattering integral of 1 − cos θ over the impact area, at that energy in the centre-of-mass frame, by our own quadrature. A calculated curve counts only where it's positive, so the pair's attraction is left out. The nuclear stopping is the energy that the moving atom loses to one at rest, integrated over the impact area, and so is that area times half its loss in a head-on collision. It's for the elements' mean masses, and leaves out electronic stopping.", "values": [{"energy_eV": 100, "area_Å²": {"r²SCAN": 4.58, "LDA": 4.54, "PBE0": 4.58, "ωB97M-V": 4.6, "Hartree–Fock": 4.62, "MP2": 4.57, "CCSD(T)": 4.59, "ZBL": 5.21, "Kr–C": 4.77, "Molière": 5.26}, "formulas'_errors_in_%_of_r²SCAN's_area": {"ZBL": 13.9, "Kr–C": 4.3, "Molière": 15.0}, "nuclear_stopping": {"Y on Pd": {"energy_in_the_laboratory_eV": 184, "eV_Å²": {"r²SCAN": 417.0, "ZBL": 474.0}}, "Pd on Y": {"energy_in_the_laboratory_eV": 220, "eV_Å²": {"r²SCAN": 499.0, "ZBL": 568.0}}}}, {"energy_eV": 300, "area_Å²": {"r²SCAN": 3.03, "LDA": 3.01, "PBE0": 3.03, "ωB97M-V": 3.03, "Hartree–Fock": 3.04, "MP2": 3.03, "CCSD(T)": 3.03, "ZBL": 3.2, "Kr–C": 3.01, "Molière": 3.45}, "formulas'_errors_in_%_of_r²SCAN's_area": {"ZBL": 5.8, "Kr–C": -0.4, "Molière": 13.8}, "nuclear_stopping": {"Y on Pd": {"energy_in_the_laboratory_eV": 551, "eV_Å²": {"r²SCAN": 827.0, "ZBL": 875.0}}, "Pd on Y": {"energy_in_the_laboratory_eV": 659, "eV_Å²": {"r²SCAN": 989.0, "ZBL": 1050.0}}}}, {"energy_eV": 1000, "area_Å²": {"r²SCAN": 1.76, "LDA": 1.75, "PBE0": 1.76, "ωB97M-V": 1.76, "Hartree–Fock": 1.76, "MP2": 1.76, "CCSD(T)": 1.76, "ZBL": 1.75, "Kr–C": 1.67, "Molière": 1.97}, "formulas'_errors_in_%_of_r²SCAN's_area": {"ZBL": -0.5, "Kr–C": -5.3, "Molière": 11.8}, "nuclear_stopping": {"Y on Pd": {"energy_in_the_laboratory_eV": 1835, "eV_Å²": {"r²SCAN": 1600.0, "ZBL": 1590.0}}, "Pd on Y": {"energy_in_the_laboratory_eV": 2197, "eV_Å²": {"r²SCAN": 1920.0, "ZBL": 1910.0}}}}, {"energy_eV": 3000, "area_Å²": {"r²SCAN": 0.928, "LDA": 0.925, "PBE0": 0.928, "ωB97M-V": 0.928, "Hartree–Fock": 0.929, "MP2": 0.929, "CCSD(T)": 0.929, "ZBL": 0.925, "Kr–C": 0.887, "Molière": 1.05}, "formulas'_errors_in_%_of_r²SCAN's_area": {"ZBL": -0.3, "Kr–C": -4.5, "Molière": 12.7}, "nuclear_stopping": {"Y on Pd": {"energy_in_the_laboratory_eV": 5506, "eV_Å²": {"r²SCAN": 2530.0, "ZBL": 2530.0}}, "Pd on Y": {"energy_in_the_laboratory_eV": 6591, "eV_Å²": {"r²SCAN": 3030.0, "ZBL": 3030.0}}}}]}, "electronic_states": {"about": "In r²SCAN. The screening is the energy as a share of the bare nuclei's repulsion. The spin is the excess of electrons with one spin over those with the other, or 2S. Where S² is well over S(S + 1), the determinant mixes several spin states, and its spin needn't be the true ground state's. Other methods' spins are given where their lowest configuration's differs. A dipole is positive if the second atom's end is. The next configuration's energy is over the lowest's, and is given only where one that was run lies within 1 eV. It has to differ in its numbers of σ, π, δ or φ electrons, or of doubly filled orbitals.", "values": [{"distance_Å": 0.3, "screening": 0.124, "electrons": "31 σ, 38 π, 12 δ, 4 φ", "spin": 3, "S²": 3.75, "highest_filled_level_eV": -4.18, "dipole_D": 0.85, "next_configuration_eV": 0.89, "starts_tried": 19}, {"distance_Å": 0.35, "screening": 0.0985, "electrons": "33 σ, 36 π, 12 δ, 4 φ", "spin": 1, "S²": 0.75, "highest_filled_level_eV": -3.2, "dipole_D": 0.34, "next_configuration_eV": 0.06, "starts_tried": 18}, {"distance_Å": 0.4, "screening": 0.0795, "electrons": "34 σ, 36 π, 12 δ, 3 φ", "spin": 1, "S²": 1.29, "highest_filled_level_eV": -2.95, "dipole_D": 1.03, "next_configuration_eV": 0.33, "starts_tried": 26}, {"distance_Å": 0.45, "screening": 0.0628, "electrons": "35 σ, 36 π, 12 δ, 2 φ", "spin": 3, "S²": 3.8, "highest_filled_level_eV": -3.11, "dipole_D": 2.03, "spin_in_other_methods": {"Hartree–Fock": 5, "MP2": 1, "CCSD(T)": 1}, "next_configuration_eV": 0.06, "starts_tried": 27}, {"distance_Å": 0.5, "screening": 0.0505, "electrons": "36 σ, 36 π, 13 δ", "spin": 1, "S²": 0.76, "highest_filled_level_eV": -3.67, "dipole_D": -2.3, "spin_in_other_methods": {"Hartree–Fock": 3}, "next_configuration_eV": 0.07, "starts_tried": 26}, {"distance_Å": 0.6, "screening": 0.0343, "electrons": "35 σ, 38 π, 12 δ", "spin": 3, "S²": 3.76, "highest_filled_level_eV": -3.36, "dipole_D": -4.48, "next_configuration_eV": 0.61, "starts_tried": 24}, {"distance_Å": 0.7, "screening": 0.024, "electrons": "35 σ, 38 π, 12 δ", "spin": 3, "S²": 3.76, "highest_filled_level_eV": -3.18, "dipole_D": -5.07, "next_configuration_eV": 0.6, "starts_tried": 22}, {"distance_Å": 0.8, "screening": 0.0164, "electrons": "36 σ, 37 π, 12 δ", "spin": 1, "S²": 0.77, "highest_filled_level_eV": -3.08, "dipole_D": -4.09, "next_configuration_eV": 0.37, "starts_tried": 15}, {"distance_Å": 0.9, "screening": 0.011, "electrons": "36 σ, 37 π, 12 δ", "spin": 1, "S²": 0.77, "highest_filled_level_eV": -2.89, "dipole_D": -4.33, "next_configuration_eV": 0.5, "starts_tried": 14}, {"distance_Å": 1.0, "screening": 0.00734, "electrons": "36 σ, 37 π, 12 δ", "spin": 1, "S²": 0.77, "highest_filled_level_eV": -2.89, "dipole_D": -4.74, "next_configuration_eV": 0.49, "starts_tried": 14}, {"distance_Å": 1.1, "screening": 0.00493, "electrons": "36 σ, 37 π, 12 δ", "spin": 1, "S²": 0.77, "highest_filled_level_eV": -2.92, "dipole_D": -5.03, "next_configuration_eV": 0.42, "starts_tried": 18}, {"distance_Å": 1.2, "screening": 0.00331, "electrons": "36 σ, 37 π, 12 δ", "spin": 1, "S²": 0.76, "highest_filled_level_eV": -2.92, "dipole_D": -5.1, "next_configuration_eV": 0.29, "starts_tried": 18}, {"distance_Å": 1.3, "screening": 0.00219, "electrons": "36 σ, 37 π, 12 δ", "spin": 1, "S²": 0.77, "highest_filled_level_eV": -2.9, "dipole_D": -4.93, "next_configuration_eV": 0.13, "starts_tried": 18}, {"distance_Å": 1.4, "screening": 0.00141, "electrons": "37 σ, 36 π, 12 δ", "spin": 1, "S²": 0.76, "highest_filled_level_eV": -3.13, "dipole_D": -1.51, "next_configuration_eV": 0.04, "starts_tried": 18}, {"distance_Å": 1.5, "screening": 0.000853, "electrons": "37 σ, 36 π, 12 δ", "spin": 1, "S²": 0.76, "highest_filled_level_eV": -3.18, "dipole_D": -1.64, "next_configuration_eV": 0.2, "starts_tried": 18}, {"distance_Å": 1.6, "screening": 0.000466, "electrons": "37 σ, 36 π, 12 δ", "spin": 1, "S²": 0.76, "highest_filled_level_eV": -3.21, "dipole_D": -1.72, "next_configuration_eV": 0.36, "starts_tried": 18}, {"distance_Å": 1.8, "screening": 1.2e-05, "electrons": "37 σ, 36 π, 12 δ", "spin": 1, "S²": 0.76, "highest_filled_level_eV": -3.28, "dipole_D": -1.91, "next_configuration_eV": 0.61, "starts_tried": 14}, {"distance_Å": 2.0, "screening": -0.0002, "electrons": "37 σ, 36 π, 12 δ", "spin": 1, "S²": 0.77, "highest_filled_level_eV": -3.37, "dipole_D": -2.27, "next_configuration_eV": 0.54, "starts_tried": 14}, {"distance_Å": 2.2, "screening": -0.00029, "electrons": "37 σ, 36 π, 12 δ", "spin": 1, "S²": 0.77, "highest_filled_level_eV": -3.45, "dipole_D": -2.65, "next_configuration_eV": 0.43, "starts_tried": 14}]}, "convergence_with_the_basis": [{"distance_Å": 0.5, "r²SCAN_eV": {"double_zeta": 2626.0, "triple_zeta": 2608.5, "quadruple_zeta": 2603.0}, "triple_over_quadruple_in_%": 0.2}, {"distance_Å": 0.9, "r²SCAN_eV": {"double_zeta": 317.7, "triple_zeta": 315.4, "quadruple_zeta": 314.3}, "triple_over_quadruple_in_%": 0.3}, {"distance_Å": 1.4, "r²SCAN_eV": {"double_zeta": 26.32, "triple_zeta": 25.97, "quadruple_zeta": 25.78}, "triple_over_quadruple_in_%": 0.7}, {"distance_Å": 1.6, "r²SCAN_eV": {"double_zeta": 7.686, "triple_zeta": 7.518, "quadruple_zeta": 7.423}, "triple_over_quadruple_in_%": 1.3}], "against_VASP": {"about": "How close VASP's PAW files can come. These are other runs than those above: r²SCAN without spin and with Fermi smearing of 0.3 eV, for the pair and its atoms, so that both codes treat spin and occupations alike. The values are free energies. VASP had its PBE-made files, a cubic box of 11 Å and the stated cutoff. Its error is against PySCF with all electrons, and includes those of its frozen cores, its overlapping spheres, its cutoff and its box, and that of PySCF's basis. The box's reached 3.5% in tests with Cs, at 3 eV. VASP's error is given as a percentage only where the all-electron repulsion is over 3 eV. A null is a run that didn't converge or finish, as VASP's may not where its spheres overlap far.", "values": [{"distance_Å": 1.0, "all_electrons_eV": 189.8, "VASP_eV": {"Y_sv and Pd at 400 eV": 109.2, "Y_sv and Pd_pv at 400 eV": 202.2, "Y_sv_GW and Pd_sv_GW at 900 eV": 196.8}, "error_in_%": {"Y_sv and Pd at 400 eV": -42.4, "Y_sv and Pd_pv at 400 eV": 6.6, "Y_sv_GW and Pd_sv_GW at 900 eV": 3.7}}, {"distance_Å": 1.1, "all_electrons_eV": 115.9, "VASP_eV": {"Y_sv and Pd at 400 eV": 58.86, "Y_sv and Pd_pv at 400 eV": 131.5, "Y_sv_GW and Pd_sv_GW at 900 eV": 119.5}, "error_in_%": {"Y_sv and Pd at 400 eV": -49.2, "Y_sv and Pd_pv at 400 eV": 13.4, "Y_sv_GW and Pd_sv_GW at 900 eV": 3.1}}, {"distance_Å": 1.2, "all_electrons_eV": 71.24, "VASP_eV": {"Y_sv and Pd at 400 eV": 33.38, "Y_sv and Pd_pv at 400 eV": 86.78, "Y_sv_GW and Pd_sv_GW at 900 eV": 72.56}, "error_in_%": {"Y_sv and Pd at 400 eV": -53.1, "Y_sv and Pd_pv at 400 eV": 21.8, "Y_sv_GW and Pd_sv_GW at 900 eV": 1.9}}, {"distance_Å": 1.3, "all_electrons_eV": 43.45, "VASP_eV": {"Y_sv and Pd at 400 eV": 23.64, "Y_sv and Pd_pv at 400 eV": 55.96, "Y_sv_GW and Pd_sv_GW at 900 eV": 43.83}, "error_in_%": {"Y_sv and Pd at 400 eV": -45.6, "Y_sv and Pd_pv at 400 eV": 28.8, "Y_sv_GW and Pd_sv_GW at 900 eV": 0.9}}, {"distance_Å": 1.4, "all_electrons_eV": 25.86, "VASP_eV": {"Y_sv and Pd at 400 eV": 18.45, "Y_sv and Pd_pv at 400 eV": 34.04, "Y_sv_GW and Pd_sv_GW at 900 eV": 25.89}, "error_in_%": {"Y_sv and Pd at 400 eV": -28.6, "Y_sv and Pd_pv at 400 eV": 31.7, "Y_sv_GW and Pd_sv_GW at 900 eV": 0.1}}, {"distance_Å": 1.5, "all_electrons_eV": 14.66, "VASP_eV": {"Y_sv and Pd at 400 eV": 12.09, "Y_sv and Pd_pv at 400 eV": 19.22, "Y_sv_GW and Pd_sv_GW at 900 eV": 14.58}, "error_in_%": {"Y_sv and Pd at 400 eV": -17.5, "Y_sv and Pd_pv at 400 eV": 31.2, "Y_sv_GW and Pd_sv_GW at 900 eV": -0.5}}, {"distance_Å": 1.6, "all_electrons_eV": 7.54, "VASP_eV": {"Y_sv and Pd at 400 eV": 6.614, "Y_sv and Pd_pv at 400 eV": 9.814, "Y_sv_GW and Pd_sv_GW at 900 eV": 7.453}, "error_in_%": {"Y_sv and Pd at 400 eV": -12.3, "Y_sv and Pd_pv at 400 eV": 30.2, "Y_sv_GW and Pd_sv_GW at 900 eV": -1.2}}, {"distance_Å": 1.8, "all_electrons_eV": 0.256, "VASP_eV": {"Y_sv and Pd at 400 eV": 0.136, "Y_sv and Pd_pv at 400 eV": 0.74, "Y_sv_GW and Pd_sv_GW at 900 eV": 0.2}}, {"distance_Å": 2.0, "all_electrons_eV": -2.483, "VASP_eV": {"Y_sv and Pd at 400 eV": -2.491, "Y_sv and Pd_pv at 400 eV": -2.357, "Y_sv_GW and Pd_sv_GW at 900 eV": -2.511}}, {"distance_Å": 2.2, "all_electrons_eV": -3.333, "VASP_eV": {"Y_sv and Pd at 400 eV": -3.35, "Y_sv and Pd_pv at 400 eV": -3.299, "Y_sv_GW and Pd_sv_GW at 900 eV": -3.345}}]}, "run_times": ["a free atom's levels in PySCF, in r²SCAN and then Hartree–Fock, to choose its frozen core, 2 runs (1 atoms): 4 s each on 16 vCPUs (AMD EPYC).", "all-electron runs of a free atom in PySCF: a search of its configurations in r²SCAN, and then LDA, PBE0, ωB97M-V, Hartree–Fock, MP2 and CCSD(T), 2 runs (1 atoms): 96 to 101 s each on 16 vCPUs (AMD EPYC).", "all-electron runs of the pair at each distance in PySCF: a search of its configurations in r²SCAN, and then LDA, PBE0, ωB97M-V, Hartree–Fock, MP2 and CCSD(T) (2 atoms): 8,186 s on 32 vCPUs (Intel Xeon).", "a search of the pair's configurations, in all-electron Hartree–Fock in PySCF (2 atoms): 2,714 s on 16 vCPUs (AMD EPYC).", "all-electron runs of a free atom in PySCF, from each high-spin filling of its s and d orbitals: r²SCAN, LDA, PBE0, ωB97M-V, Hartree–Fock, MP2 and CCSD(T), 2 runs (1 atoms): 70 to 120 s each on 16 vCPUs (AMD EPYC).", "all-electron r²SCAN single points without spin in PySCF, of the pair and its atoms (2 atoms): 197 s on 16 vCPUs (AMD EPYC)."]}